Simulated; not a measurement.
{"formula": "Zr3In", "space_group": "Pm-3m", "property": "Bader charges", "method": {"name": "r²SCAN, with Bader's analysis of the density", "program": "our DFT code", "known_error": "In our tests on over 100 crystals, our DFT code's and VASP's mean charges of an element differed by 0.01 e in the median, and by about 0.3 e at most, in perchlorates, where our DFT code's match a calculation with all the electrons."}, "notes": ["A Bader charge is not an oxidation state: in a salt it's usually smaller, and in an alloy it also counts how the atoms share the space.", "Our own script averages the atoms' charges, and gives any maximum of the density on a bond between two like atoms of a non-metal or metalloid to those atoms.", "Electrons between the atoms, as in an electride, count as an atom's unless the density has a maximum there."], "caution": "The crystal's structure or ground state is in some doubt; see the notes after the results.", "structure": {"cell": {"a": 4.465}, "sites": [["Zr", "3c", 0, 0.5, 0.5], ["In", "1a", 0, 0, 0]], "relaxed_in": "r²SCAN", "starting_structure": "a measured one from the Crystallography Open Database"}, "values": {"mean_charges_e": {"Zr": 0.5, "In": -1.49}, "mean_basin_volumes_Å3": {"Zr": 20.2, "In": 28.6}}, "ground_state": {"method": "r²SCAN", "program": "our DFT code", "energy_above_hull_meV_per_atom": 0, "magnetic_order": "none"}, "notes_on_the_results": {"notes": ["The remaining notes are on the crystal's structure and ground state.", "Learned potentials relaxed some other structures of this formula and put them higher, and DFT didn't calculate them, so one may still be lower."]}, "run_times": {"this_property": ["Our DFT code, r²SCAN single point with Bader charges (4 atoms, 2,916 k-points): 6 s on 4 vCPUs (AMD EPYC)."]}}